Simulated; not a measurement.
{"material": "amorphous Ta₀.₇Ga₀.₃O₂.₂ on GaN", "family": "amorphous insulators on GaN and silicon carbide", "design": {"channel": "GaN", "host": "Ta", "guest": "Ga", "share": 0.3, "nitrogen": 0}, "what": "one periodic stack of amorphous Ta₀.₇Ga₀.₃O₂.₂ and GaN(0001), with two interfaces", "formula": "Ga130Ta24H18N120O84", "method": "Quenched from the melt with the learned potential PET-MAD, and partly relaxed in r²SCAN with the channel's inner planes held. The barriers use this stack's line-up, HSE06 edges for the channel, and dielectric-dependent PBE0 edges for the vibrating glass. The channel is two mirrored halves, whose backs are capped with hydrogen and face each other across a gap.", "check_against_measurements": {"summary": "Barriers for holes were compared with 18 photoemission values from three groups, mostly of simple oxides on GaN. A change of insulator within one group's values was 0.63 eV off, against 1.03 eV for predicting no change, but among the metal oxides alone it was hardly better than predicting no change. Barriers for electrons failed the same check (1.6 eV off, no better than no change), and oxynitrides, the interface's own dipole and the other properties are unchecked.", "properties": {"barrier for holes": {"bar": "missed, with an error in a change of 0.63 eV, where 0.5 was allowed and predicting no change gives 1.03", "least_change_taken_as_resolved": "0.65 eV"}}, "failed": {"barrier for electrons": "an error in a change of 1.63 eV, against a bar of 0.50 and 1.60 for predicting no change"}}, "known_limit": "Against 12 measured cases on GaN and SiC, ten of this method's conduction edges were within about 0.8 eV, as often high as low. MgO's was about 3 eV too low, and that of an oxide of Al and Ti 1.5 eV too high. So a change in the barrier for electrons between insulators was no better than predicting none.", "caveats": ["By our own rule, a cell is partly crystallised if its cations' strongest Bragg peak is over half a perfect crystal's. Glassy ones have 0.15 to 0.4 of it, and some lie between.", "The hybrid's gaps of these glasses can miss those of real films by about 2 eV either way. Silica's is 9.9 eV against a measured 8.9 (Afanas'ev and Stesmans, 2000), and MgO's barriers on GaN are 2.3 eV for holes and 0.1 for electrons, against a measured 1.2 and 2.8 (Supardan and colleagues, 2019)."], "against_photoemission": "This very pair wasn't compared. In the check's Ta₂O₅ on GaN, the insulator's conduction edge over the channel's valence edge is 0.78 eV above one group's measured value, and the barrier for holes is 0.44 eV above one group's measured value. This design may miss by another amount.", "quench_ps": 13.8, "partly_crystallised": false, "strongest_bragg_peak_of_the_cations": 0.336, "barriers_ev": {"electrons": 1.155, "holes": 1.745}, "r2scan_gap_at_one_k_point_ev": 2.219, "largest_force_left_ev_angstrom": 0.025, "structure_from_learned_potential": {"lattice_angstrom": [[9.567, 5.524, 0.0], [-9.567, 5.524, 0.0], [0.0, 0.0, 46.051]], "sites_fractional": [["Ga", 0.0045, 0.5028, 0.6085], ["Ga", 0.1618, 0.8314, 0.6085], ["Ga", 0.9966, 0.9975, 0.6091], ["Ga", 0.1693, 0.3291, 0.6105], ["Ga", 0.3389, 0.6653, 0.6071], ["Ga", 0.3346, 0.163, 0.6074], ["Ga", 0.4992, 0.4986, 0.609], ["Ga", 0.6616, 0.833, 0.6117], ["Ga", 0.4887, 0.9908, 0.6128], ["Ga", 0.6678, 0.3356, 0.6096], ["Ga", 0.8344, 0.67, 0.6092], ["Ga", 0.8292, 0.169, 0.6116], ["N", 0.171, 0.6659, 0.595], ["N", 0.3303, 0.9961, 0.5947], ["N", 0.1644, 0.1616, 0.5955], ["N", 0.3316, 0.493, 0.5945], ["N", 0.5027, 0.836, 0.5948], ["N", 0.5021, 0.3339, 0.5948], ["N", 0.6643, 0.6681, 0.5962], ["N", 0.829, 0.0017, 0.5971], ["N", 0.6591, 0.1629, 0.5974], ["N", 0.8363, 0.5032, 0.5954], ["N", 0.9962, 0.8334, 0.5944], ["N", 0.0016, 0.331, 0.5967], ["Ga", 0.1674, 0.6666, 0.5528], ["Ga", 0.3338, 0.9992, 0.553], ["Ga", 0.1662, 0.166, 0.5531], ["Ga", 0.333, 0.4985, 0.5526], ["Ga", 0.5014, 0.8348, 0.5531], ["Ga", 0.5008, 0.3338, 0.5528], ["Ga", 0.6661, 0.6674, 0.5535], ["Ga", 0.832, 0.0001, 0.554], ["Ga", 0.6649, 0.1653, 0.5542], ["Ga", 0.8336, 0.5005, 0.553], ["Ga", 0.9996, 0.8334, 0.5526], ["Ga", 0.0004, 0.3324, 0.5537], ["N", 0.0, 0.5, 0.539], ["N", 0.1667, 0.8333, 0.539], ["N", 0.0, 0.0, 0.539], ["N", 0.1667, 0.3333, 0.539], ["N", 0.3333, 0.6667, 0.539], ["N", 0.3333, 0.1667, 0.539], ["N", 0.5, 0.5, 0.539], ["N", 0.6667, 0.8333, 0.539], ["N", 0.5, 0.0, 0.539], ["N", 0.6667, 0.3333, 0.539], ["N", 0.8333, 0.6667, 0.539], ["N", 0.8333, 0.1667, 0.539], ["Ga", 0.0, 0.5, 0.4965], ["Ga", 0.1667, 0.8333, 0.4965], ["Ga", 0.0, 0.0, 0.4965], ["Ga", 0.1667, 0.3333, 0.4965], ["Ga", 0.3333, 0.6667, 0.4965], ["Ga", 0.3333, 0.1667, 0.4965], ["Ga", 0.5, 0.5, 0.4965], ["Ga", 0.6667, 0.8333, 0.4965], ["Ga", 0.5, 0.0, 0.4965], ["Ga", 0.6667, 0.3333, 0.4965], ["Ga", 0.8333, 0.6667, 0.4965], ["Ga", 0.8333, 0.1667, 0.4965], ["N", 0.1667, 0.6667, 0.4826], ["N", 0.3333, 1.0, 0.4826], ["N", 0.1667, 0.1667, 0.4826], ["N", 0.3333, 0.5, 0.4826], ["N", 0.5, 0.8333, 0.4826], ["N", 0.5, 0.3333, 0.4826], ["N", 0.6667, 0.6667, 0.4826], ["N", 0.8333, 1.0, 0.4826], ["N", 0.6667, 0.1667, 0.4826], ["N", 0.8333, 0.5, 0.4826], ["N", 0.0, 0.8333, 0.4826], ["N", 1.0, 0.3333, 0.4826], ["Ga", 0.1667, 0.6667, 0.4401], ["Ga", 0.3333, 1.0, 0.4401], ["Ga", 0.1667, 0.1667, 0.4401], ["Ga", 0.3333, 0.5, 0.4401], ["Ga", 0.5, 0.8333, 0.4401], ["Ga", 0.5, 0.3333, 0.4401], ["Ga", 0.6667, 0.6667, 0.4401], ["Ga", 0.8333, 1.0, 0.4401], ["Ga", 0.6667, 0.1667, 0.4401], ["Ga", 0.8333, 0.5, 0.4401], ["Ga", 0.0, 0.8333, 0.4401], ["Ga", 1.0, 0.3333, 0.4401], ["N", 0.0, 0.5, 0.4262], ["N", 0.1667, 0.8333, 0.4262], ["N", 0.0, 0.0, 0.4262], ["N", 0.1667, 0.3333, 0.4262], ["N", 0.3333, 0.6667, 0.4262], ["N", 0.3333, 0.1667, 0.4262], ["N", 0.5, 0.5, 0.4262], ["N", 0.6667, 0.8333, 0.4262], ["N", 0.5, 0.0, 0.4262], ["N", 0.6667, 0.3333, 0.4262], ["N", 0.8333, 0.6667, 0.4262], ["N", 0.8333, 0.1667, 0.4262], ["Ga", 0.0, 0.5, 0.3837], ["Ga", 0.1667, 0.8333, 0.3837], ["Ga", 0.0, 0.0, 0.3837], ["Ga", 0.1667, 0.3333, 0.3837], ["Ga", 0.3333, 0.6667, 0.3837], ["Ga", 0.3333, 0.1667, 0.3837], ["Ga", 0.5, 0.5, 0.3837], ["Ga", 0.6667, 0.8333, 0.3837], ["Ga", 0.5, 0.0, 0.3837], ["Ga", 0.6667, 0.3333, 0.3837], ["Ga", 0.8333, 0.6667, 0.3837], ["Ga", 0.8333, 0.1667, 0.3837], ["N", 0.1667, 0.6667, 0.3698], ["N", 0.3333, 1.0, 0.3698], ["N", 0.1667, 0.1667, 0.3698], ["N", 0.3333, 0.5, 0.3698], ["N", 0.5, 0.8333, 0.3698], ["N", 0.5, 0.3333, 0.3698], ["N", 0.6667, 0.6667, 0.3698], ["N", 0.8333, 1.0, 0.3698], ["N", 0.6667, 0.1667, 0.3698], ["N", 0.8333, 0.5, 0.3698], ["N", 0.0, 0.8333, 0.3698], ["N", 1.0, 0.3333, 0.3698], ["H", 0.3333, 1.0, 0.3476], ["H", 0.1667, 0.1667, 0.3476], ["H", 0.3333, 0.5, 0.3476], ["H", 0.5, 0.8333, 0.3476], ["H", 0.6667, 0.6667, 0.3476], ["H", 0.6667, 0.1667, 0.3476], ["H", 0.8333, 0.5, 0.3476], ["H", 0.0, 0.8333, 0.3476], ["H", 1.0, 0.3333, 0.3476], ["Ga", 0.999, 0.4988, 0.0013], ["Ga", 0.1652, 0.8331, 0.0012], ["Ga", 0.0042, 0.9998, 0.0013], ["Ga", 0.1621, 0.3287, 0.9996], ["Ga", 0.3324, 0.6687, 0.0009], ["Ga", 0.33, 0.1688, 0.0002], ["Ga", 0.5014, 0.5018, 0.0012], ["Ga", 0.6645, 0.8331, 0.0016], ["Ga", 0.4995, 0.0011, 0.0012], ["Ga", 0.6596, 0.3312, 0.9963], ["Ga", 0.8333, 0.6702, 0.0009], ["Ga", 0.8324, 0.1707, 0.9992], ["N", 0.1661, 0.6668, 0.0149], ["N", 0.3319, 0.0016, 0.0134], ["N", 0.1655, 0.1675, 0.0156], ["N", 0.3308, 0.4992, 0.0126], ["N", 0.4988, 0.8333, 0.0152], ["N", 0.4982, 0.334, 0.0142], ["N", 0.6666, 0.6682, 0.015], ["N", 0.8343, 0.0019, 0.0124], ["N", 0.6656, 0.1693, 0.0134], ["N", 0.8294, 0.4989, 0.0121], ["N", 0.9991, 0.8315, 0.0154], ["N", 0.9988, 0.3327, 0.0143], ["Ga", 0.1667, 0.6668, 0.0568], ["Ga", 0.3331, 0.0005, 0.0562], ["Ga", 0.1671, 0.1671, 0.0569], ["Ga", 0.3327, 0.4994, 0.0559], ["Ga", 0.4997, 0.8332, 0.0569], ["Ga", 0.5004, 0.3331, 0.0561], ["Ga", 0.6668, 0.6668, 0.0569], ["Ga", 0.8339, 0.0009, 0.0558], ["Ga", 0.6669, 0.1679, 0.0558], ["Ga", 0.8319, 0.4991, 0.0555], ["Ga", 1.0, 0.833, 0.057], ["Ga", 0.0001, 0.3329, 0.0564], ["N", 0.0, 0.5, 0.0703], ["N", 0.1667, 0.8333, 0.0703], ["N", 0.0, 0.0, 0.0703], ["N", 0.1667, 0.3333, 0.0703], ["N", 0.3333, 0.6667, 0.0703], ["N", 0.3333, 0.1667, 0.0703], ["N", 0.5, 0.5, 0.0703], ["N", 0.6667, 0.8333, 0.0703], ["N", 0.5, 0.0, 0.0703], ["N", 0.6667, 0.3333, 0.0703], ["N", 0.8333, 0.6667, 0.0703], ["N", 0.8333, 0.1667, 0.0703], ["Ga", 0.0, 0.5, 0.1128], ["Ga", 0.1667, 0.8333, 0.1128], ["Ga", 0.0, 0.0, 0.1128], ["Ga", 0.1667, 0.3333, 0.1128], ["Ga", 0.3333, 0.6667, 0.1128], ["Ga", 0.3333, 0.1667, 0.1128], ["Ga", 0.5, 0.5, 0.1128], ["Ga", 0.6667, 0.8333, 0.1128], ["Ga", 0.5, 0.0, 0.1128], ["Ga", 0.6667, 0.3333, 0.1128], ["Ga", 0.8333, 0.6667, 0.1128], ["Ga", 0.8333, 0.1667, 0.1128], ["N", 0.1667, 0.6667, 0.1267], ["N", 0.3333, 1.0, 0.1267], ["N", 0.1667, 0.1667, 0.1267], ["N", 0.3333, 0.5, 0.1267], ["N", 0.5, 0.8333, 0.1267], ["N", 0.5, 0.3333, 0.1267], ["N", 0.6667, 0.6667, 0.1267], ["N", 0.8333, 1.0, 0.1267], ["N", 0.6667, 0.1667, 0.1267], ["N", 0.8333, 0.5, 0.1267], ["N", 0.0, 0.8333, 0.1267], ["N", 1.0, 0.3333, 0.1267], ["Ga", 0.1667, 0.6667, 0.1692], ["Ga", 0.3333, 1.0, 0.1692], ["Ga", 0.1667, 0.1667, 0.1692], ["Ga", 0.3333, 0.5, 0.1692], ["Ga", 0.5, 0.8333, 0.1692], ["Ga", 0.5, 0.3333, 0.1692], ["Ga", 0.6667, 0.6667, 0.1692], ["Ga", 0.8333, 1.0, 0.1692], ["Ga", 0.6667, 0.1667, 0.1692], ["Ga", 0.8333, 0.5, 0.1692], ["Ga", 0.0, 0.8333, 0.1692], ["Ga", 1.0, 0.3333, 0.1692], ["N", 0.0, 0.5, 0.1831], ["N", 0.1667, 0.8333, 0.1831], ["N", 0.0, 0.0, 0.1831], ["N", 0.1667, 0.3333, 0.1831], ["N", 0.3333, 0.6667, 0.1831], ["N", 0.3333, 0.1667, 0.1831], ["N", 0.5, 0.5, 0.1831], ["N", 0.6667, 0.8333, 0.1831], ["N", 0.5, 0.0, 0.1831], ["N", 0.6667, 0.3333, 0.1831], ["N", 0.8333, 0.6667, 0.1831], ["N", 0.8333, 0.1667, 0.1831], ["Ga", 0.0, 0.5, 0.2256], ["Ga", 0.1667, 0.8333, 0.2256], ["Ga", 0.0, 0.0, 0.2256], ["Ga", 0.1667, 0.3333, 0.2256], ["Ga", 0.3333, 0.6667, 0.2256], ["Ga", 0.3333, 0.1667, 0.2256], ["Ga", 0.5, 0.5, 0.2256], ["Ga", 0.6667, 0.8333, 0.2256], ["Ga", 0.5, 0.0, 0.2256], ["Ga", 0.6667, 0.3333, 0.2256], ["Ga", 0.8333, 0.6667, 0.2256], ["Ga", 0.8333, 0.1667, 0.2256], ["N", 0.1667, 0.6667, 0.2395], ["N", 0.3333, 1.0, 0.2395], ["N", 0.1667, 0.1667, 0.2395], ["N", 0.3333, 0.5, 0.2395], ["N", 0.5, 0.8333, 0.2395], ["N", 0.5, 0.3333, 0.2395], ["N", 0.6667, 0.6667, 0.2395], ["N", 0.8333, 1.0, 0.2395], ["N", 0.6667, 0.1667, 0.2395], ["N", 0.8333, 0.5, 0.2395], ["N", 0.0, 0.8333, 0.2395], ["N", 1.0, 0.3333, 0.2395], ["H", 0.3333, 1.0, 0.2616], ["H", 0.1667, 0.1667, 0.2616], ["H", 0.3333, 0.5, 0.2616], ["H", 0.5, 0.8333, 0.2616], ["H", 0.6667, 0.6667, 0.2616], ["H", 0.6667, 0.1667, 0.2616], ["H", 0.8333, 0.5, 0.2616], ["H", 0.0, 0.8333, 0.2616], ["H", 1.0, 0.3333, 0.2616], ["O", 0.6653, 0.831, 0.654], ["Ta", 0.2161, 0.9717, 0.8407], ["O", 0.1281, 0.8054, 0.6467], ["O", 0.2107, 0.3142, 0.6494], ["O", 0.3292, 0.6868, 0.9602], ["O", 0.5802, 0.1721, 0.7622], ["O", 0.6544, 0.6675, 0.6928], ["Ta", 0.2665, 0.2995, 0.8719], ["O", 0.002, 0.4936, 0.6487], ["Ta", 0.8651, 0.368, 0.6724], ["O", 0.4803, 0.627, 0.8103], ["O", 0.5524, 0.7155, 0.9132], ["Ta", 0.8318, 0.1346, 0.9226], ["O", 0.3894, 0.8655, 0.756], ["O", 0.1739, 0.5329, 0.9082], ["O", 0.7318, 0.4744, 0.7538], ["O", 0.0591, 0.8328, 0.8616], ["Ta", 0.5017, 0.844, 0.9362], ["O", 0.0174, 0.073, 0.7662], ["Ta", 0.6127, 0.8133, 0.8275], ["O", 0.3642, 0.1781, 0.647], ["O", 0.9421, 0.8208, 0.7022], ["O", 0.9924, 0.3599, 0.7014], ["Ga", 0.495, 0.0176, 0.8325], ["O", 0.2278, 0.1181, 0.8623], ["Ta", 0.9436, 0.9165, 0.7923], ["O", 0.1415, 0.8002, 0.9614], ["O", 0.4981, 0.9689, 0.9621], ["O", 0.2637, 0.6641, 0.6862], ["O", 0.8666, 0.7279, 0.8196], ["O", 0.3578, 0.4811, 0.6939], ["Ga", 0.8024, 0.1741, 0.8528], ["O", 0.12, 0.9331, 0.8058], ["O", 0.4008, 0.6523, 0.6431], ["O", 0.1237, 0.2501, 0.8981], ["O", 0.9555, 0.5456, 0.8004], ["O", 0.7277, 0.9842, 0.8478], ["O", 0.0975, 0.6809, 0.7412], ["O", 0.716, 0.0245, 0.7468], ["O", 0.3278, 0.1971, 0.9608], ["O", 0.8282, 0.5066, 0.6953], ["Ta", 0.2944, 0.7321, 0.7275], ["Ga", 0.5619, 0.9977, 0.766], ["O", 0.6311, 0.3238, 0.9574], ["O", 0.1094, 0.2572, 0.7282], ["O", 0.5463, 0.3578, 0.6975], ["Ta", 0.6089, 0.3087, 0.735], ["O", 0.1525, 0.4549, 0.7956], ["Ga", 0.5487, 0.5431, 0.8756], ["O", 0.8178, 0.54, 0.866], ["O", 0.6401, 0.1873, 0.8463], ["O", 0.5497, 0.9345, 0.8051], ["O", 0.6668, 0.4444, 0.8103], ["O", 0.35, 0.2887, 0.9127], ["Ta", 0.8197, 0.5797, 0.7898], ["Ta", 0.8643, 0.1705, 0.7277], ["O", 0.4071, 0.1226, 0.8217], ["O", 0.1433, 0.9931, 0.9146], ["Ta", 0.0765, 0.8276, 0.728], ["Ta", 0.2285, 0.1885, 0.7434], ["O", 0.6346, 0.8062, 0.9614], ["Ta", 0.0182, 0.8366, 0.9345], ["O", 0.6764, 0.7037, 0.8564], ["O", 0.16, 0.5955, 0.8509], ["O", 0.5149, 0.475, 0.6501], ["O", 0.65, 0.9922, 0.9148], ["O", 0.0608, 0.9939, 0.9639], ["O", 0.49, 0.7917, 0.71], ["Ga", 0.1814, 0.4324, 0.7101], ["O", 0.0425, 0.6952, 0.9152], ["Ta", 0.8619, 0.7141, 0.8639], ["O", 0.2419, 0.296, 0.7813], ["O", 0.4763, 0.3693, 0.8581], ["O", 0.1404, 0.2856, 0.9606], ["O", 0.7502, 0.8528, 0.7971], ["O", 0.262, 0.1852, 0.7026], ["O", 0.1818, 0.9986, 0.7477], ["O", 0.4458, 0.9364, 0.6505], ["O", 0.8648, 0.2417, 0.8892], ["Ga", 0.5576, 0.2962, 0.8339], ["O", 0.9402, 0.0545, 0.9263], ["O", 0.5344, 0.5184, 0.9609], ["O", 0.7397, 0.2424, 0.7146], ["O", 0.9294, 0.249, 0.7663], ["O", 0.3451, 0.7918, 0.9094], ["Ta", 0.351, 0.305, 0.6706], ["O", 0.9852, 0.0743, 0.8191], ["Ta", 0.6694, 0.6706, 0.9351], ["Ta", 0.4777, 0.6748, 0.6796], ["O", 0.8121, 0.6805, 0.6493], ["O", 0.2564, 0.5583, 0.7404], ["O", 0.8368, 0.7183, 0.9609], ["O", 0.3304, 0.896, 0.8512], ["O", 0.9196, 0.7653, 0.7645], ["Ta", 0.1523, 0.6374, 0.9373], ["O", 0.0275, 0.5042, 0.9619], ["O", 0.8217, 0.207, 0.651], ["O", 0.427, 0.2813, 0.7477], ["O", 0.3664, 0.5157, 0.8772], ["O", 0.8291, 0.1967, 0.9597], ["Ta", 0.6949, 0.5277, 0.6746], ["O", 0.8584, 0.0279, 0.7008], ["O", 0.4694, 0.7705, 0.8567], ["O", 0.9384, 0.2884, 0.8263], ["O", 0.8439, 0.7663, 0.9072], ["O", 0.9624, 0.9781, 0.6491], ["O", 0.7069, 0.3807, 0.6494], ["Ga", 0.0476, 0.4826, 0.8227], ["Ta", 0.0452, 0.2371, 0.7954], ["Ta", 0.3038, 0.6541, 0.8771], ["O", 0.6127, 0.5111, 0.9106], ["Ga", 0.4926, 0.3409, 0.9409], ["O", 0.2158, 0.3366, 0.8348], ["Ta", 0.8349, 0.8774, 0.6769], ["Ga", 0.2754, 0.8255, 0.6662], ["O", 0.2364, 0.8697, 0.7047], ["Ta", 0.1623, 0.1677, 0.9345], ["Ga", 0.322, 0.4676, 0.8043]]}, "structure_after_r2scan": {"lattice_angstrom": [[9.567, 5.524, 0.0], [-9.567, 5.524, 0.0], [0.0, 0.0, 46.051]], "sites_fractional": [["Ga", 0.0055, 0.5019, 0.6084], ["Ga", 0.1637, 0.8312, 0.6085], ["Ga", 0.9978, 0.9968, 0.6086], ["Ga", 0.1707, 0.3286, 0.6101], ["Ga", 0.3401, 0.6647, 0.6069], ["Ga", 0.3359, 0.1626, 0.607], ["Ga", 0.5005, 0.499, 0.6088], ["Ga", 0.6625, 0.8323, 0.6115], ["Ga", 0.4913, 0.9917, 0.6121], ["Ga", 0.6689, 0.3355, 0.6092], ["Ga", 0.8353, 0.6691, 0.6088], ["Ga", 0.8304, 0.1684, 0.611], ["N", 0.172, 0.6654, 0.5951], ["N", 0.3319, 0.9959, 0.5945], ["N", 0.1657, 0.1611, 0.5954], ["N", 0.3328, 0.4926, 0.5943], ["N", 0.504, 0.8356, 0.5947], ["N", 0.5032, 0.334, 0.5947], ["N", 0.6657, 0.6679, 0.5961], ["N", 0.8301, 0.0008, 0.597], ["N", 0.6611, 0.1636, 0.5971], ["N", 0.8376, 0.5027, 0.5953], ["N", 0.9978, 0.8326, 0.5944], ["N", 0.003, 0.3306, 0.5965], ["Ga", 0.1675, 0.6666, 0.5528], ["Ga", 0.3339, 0.9992, 0.5528], ["Ga", 0.1664, 0.166, 0.553], ["Ga", 0.3331, 0.4985, 0.5525], ["Ga", 0.5016, 0.8349, 0.553], ["Ga", 0.501, 0.3339, 0.5527], ["Ga", 0.6663, 0.6674, 0.5534], ["Ga", 0.832, 1.0, 0.5538], ["Ga", 0.665, 0.1654, 0.554], ["Ga", 0.8338, 0.5006, 0.5529], ["Ga", 0.9998, 0.8333, 0.5526], ["Ga", 0.0006, 0.3325, 0.5536], ["N", 0.0, 0.5, 0.539], ["N", 0.1667, 0.8333, 0.539], ["N", 0.0, 0.0, 0.539], ["N", 0.1667, 0.3333, 0.539], ["N", 0.3333, 0.6667, 0.539], ["N", 0.3333, 0.1667, 0.539], ["N", 0.5, 0.5, 0.539], ["N", 0.6667, 0.8333, 0.539], ["N", 0.5, 0.0, 0.539], ["N", 0.6667, 0.3333, 0.539], ["N", 0.8333, 0.6667, 0.539], ["N", 0.8333, 0.1667, 0.539], ["Ga", 0.0, 0.5, 0.4965], ["Ga", 0.1667, 0.8333, 0.4965], ["Ga", 0.0, 0.0, 0.4965], ["Ga", 0.1667, 0.3333, 0.4965], ["Ga", 0.3333, 0.6667, 0.4965], ["Ga", 0.3333, 0.1667, 0.4965], ["Ga", 0.5, 0.5, 0.4965], ["Ga", 0.6667, 0.8333, 0.4965], ["Ga", 0.5, 0.0, 0.4965], ["Ga", 0.6667, 0.3333, 0.4965], ["Ga", 0.8333, 0.6667, 0.4965], ["Ga", 0.8333, 0.1667, 0.4965], ["N", 0.1667, 0.6667, 0.4826], ["N", 0.3333, 1.0, 0.4826], ["N", 0.1667, 0.1667, 0.4826], ["N", 0.3333, 0.5, 0.4826], ["N", 0.5, 0.8333, 0.4826], ["N", 0.5, 0.3333, 0.4826], ["N", 0.6667, 0.6667, 0.4826], ["N", 0.8333, 1.0, 0.4826], ["N", 0.6667, 0.1667, 0.4826], ["N", 0.8333, 0.5, 0.4826], ["N", 0.0, 0.8333, 0.4826], ["N", 1.0, 0.3333, 0.4826], ["Ga", 0.1667, 0.6667, 0.4401], ["Ga", 0.3333, 1.0, 0.4401], ["Ga", 0.1667, 0.1667, 0.4401], ["Ga", 0.3333, 0.5, 0.4401], ["Ga", 0.5, 0.8333, 0.4401], ["Ga", 0.5, 0.3333, 0.4401], ["Ga", 0.6667, 0.6667, 0.4401], ["Ga", 0.8333, 1.0, 0.4401], ["Ga", 0.6667, 0.1667, 0.4401], ["Ga", 0.8333, 0.5, 0.4401], ["Ga", 0.0, 0.8333, 0.4401], ["Ga", 1.0, 0.3333, 0.4401], ["N", 0.0, 0.5, 0.4262], ["N", 0.1667, 0.8333, 0.4262], ["N", 0.0, 0.0, 0.4262], ["N", 0.1667, 0.3333, 0.4262], ["N", 0.3333, 0.6667, 0.4262], ["N", 0.3333, 0.1667, 0.4262], ["N", 0.5, 0.5, 0.4262], ["N", 0.6667, 0.8333, 0.4262], ["N", 0.5, 0.0, 0.4262], ["N", 0.6667, 0.3333, 0.4262], ["N", 0.8333, 0.6667, 0.4262], ["N", 0.8333, 0.1667, 0.4262], ["Ga", 0.0, 0.5, 0.3837], ["Ga", 0.1667, 0.8333, 0.3837], ["Ga", 0.0, 0.0, 0.3837], ["Ga", 0.1667, 0.3333, 0.3837], ["Ga", 0.3333, 0.6667, 0.3837], ["Ga", 0.3333, 0.1667, 0.3837], ["Ga", 0.5, 0.5, 0.3837], ["Ga", 0.6667, 0.8333, 0.3837], ["Ga", 0.5, 0.0, 0.3837], ["Ga", 0.6667, 0.3333, 0.3837], ["Ga", 0.8333, 0.6667, 0.3837], ["Ga", 0.8333, 0.1667, 0.3837], ["N", 0.1667, 0.6667, 0.3698], ["N", 0.3333, 1.0, 0.3698], ["N", 0.1667, 0.1667, 0.3698], ["N", 0.3333, 0.5, 0.3698], ["N", 0.5, 0.8333, 0.3698], ["N", 0.5, 0.3333, 0.3698], ["N", 0.6667, 0.6667, 0.3698], ["N", 0.8333, 1.0, 0.3698], ["N", 0.6667, 0.1667, 0.3698], ["N", 0.8333, 0.5, 0.3698], ["N", 0.0, 0.8333, 0.3698], ["N", 1.0, 0.3333, 0.3698], ["H", 0.3333, 1.0, 0.3476], ["H", 0.1667, 0.1667, 0.3476], ["H", 0.3333, 0.5, 0.3476], ["H", 0.5, 0.8333, 0.3476], ["H", 0.6667, 0.6667, 0.3476], ["H", 0.6667, 0.1667, 0.3476], ["H", 0.8333, 0.5, 0.3476], ["H", 0.0, 0.8333, 0.3476], ["H", 1.0, 0.3333, 0.3476], ["Ga", 0.9999, 0.5001, 0.0008], ["Ga", 0.1662, 0.8341, 0.0011], ["Ga", 0.0048, 0.0014, 0.001], ["Ga", 0.1629, 0.3303, 0.9993], ["Ga", 0.3333, 0.67, 0.0006], ["Ga", 0.3306, 0.1702, 0.9998], ["Ga", 0.5024, 0.5031, 0.0009], ["Ga", 0.6654, 0.8345, 0.0016], ["Ga", 0.5006, 0.0025, 0.001], ["Ga", 0.6607, 0.3324, 0.996], ["Ga", 0.8343, 0.6717, 0.0008], ["Ga", 0.8328, 0.1726, 0.9992], ["N", 0.167, 0.6678, 0.0147], ["N", 0.3328, 0.003, 0.0132], ["N", 0.1663, 0.1688, 0.0152], ["N", 0.332, 0.5006, 0.0124], ["N", 0.4995, 0.8344, 0.015], ["N", 0.499, 0.3353, 0.0139], ["N", 0.6677, 0.6695, 0.0148], ["N", 0.8351, 0.0037, 0.0123], ["N", 0.6661, 0.1707, 0.0134], ["N", 0.8306, 0.5003, 0.0119], ["N", 0.0004, 0.8333, 0.0152], ["N", 0.0, 0.3344, 0.0141], ["Ga", 0.1667, 0.6668, 0.0567], ["Ga", 0.3333, 0.0008, 0.0561], ["Ga", 0.1672, 0.1674, 0.0567], ["Ga", 0.3328, 0.4996, 0.0558], ["Ga", 0.4997, 0.8334, 0.0569], ["Ga", 0.5003, 0.3332, 0.0559], ["Ga", 0.6669, 0.6668, 0.0569], ["Ga", 0.834, 0.0012, 0.0558], ["Ga", 0.6668, 0.1681, 0.0558], ["Ga", 0.8321, 0.4993, 0.0554], ["Ga", 0.0, 0.8332, 0.0569], ["Ga", 0.0003, 0.3332, 0.0563], ["N", 0.0, 0.5, 0.0703], ["N", 0.1667, 0.8333, 0.0703], ["N", 0.0, 0.0, 0.0703], ["N", 0.1667, 0.3333, 0.0703], ["N", 0.3333, 0.6667, 0.0703], ["N", 0.3333, 0.1667, 0.0703], ["N", 0.5, 0.5, 0.0703], ["N", 0.6667, 0.8333, 0.0703], ["N", 0.5, 0.0, 0.0703], ["N", 0.6667, 0.3333, 0.0703], ["N", 0.8333, 0.6667, 0.0703], ["N", 0.8333, 0.1667, 0.0703], ["Ga", 0.0, 0.5, 0.1128], ["Ga", 0.1667, 0.8333, 0.1128], ["Ga", 0.0, 0.0, 0.1128], ["Ga", 0.1667, 0.3333, 0.1128], ["Ga", 0.3333, 0.6667, 0.1128], ["Ga", 0.3333, 0.1667, 0.1128], ["Ga", 0.5, 0.5, 0.1128], ["Ga", 0.6667, 0.8333, 0.1128], ["Ga", 0.5, 0.0, 0.1128], ["Ga", 0.6667, 0.3333, 0.1128], ["Ga", 0.8333, 0.6667, 0.1128], ["Ga", 0.8333, 0.1667, 0.1128], ["N", 0.1667, 0.6667, 0.1267], ["N", 0.3333, 1.0, 0.1267], ["N", 0.1667, 0.1667, 0.1267], ["N", 0.3333, 0.5, 0.1267], ["N", 0.5, 0.8333, 0.1267], ["N", 0.5, 0.3333, 0.1267], ["N", 0.6667, 0.6667, 0.1267], ["N", 0.8333, 1.0, 0.1267], ["N", 0.6667, 0.1667, 0.1267], ["N", 0.8333, 0.5, 0.1267], ["N", 0.0, 0.8333, 0.1267], ["N", 1.0, 0.3333, 0.1267], ["Ga", 0.1667, 0.6667, 0.1692], ["Ga", 0.3333, 1.0, 0.1692], ["Ga", 0.1667, 0.1667, 0.1692], ["Ga", 0.3333, 0.5, 0.1692], ["Ga", 0.5, 0.8333, 0.1692], ["Ga", 0.5, 0.3333, 0.1692], ["Ga", 0.6667, 0.6667, 0.1692], ["Ga", 0.8333, 1.0, 0.1692], ["Ga", 0.6667, 0.1667, 0.1692], ["Ga", 0.8333, 0.5, 0.1692], ["Ga", 0.0, 0.8333, 0.1692], ["Ga", 1.0, 0.3333, 0.1692], ["N", 0.0, 0.5, 0.1831], ["N", 0.1667, 0.8333, 0.1831], ["N", 0.0, 0.0, 0.1831], ["N", 0.1667, 0.3333, 0.1831], ["N", 0.3333, 0.6667, 0.1831], ["N", 0.3333, 0.1667, 0.1831], ["N", 0.5, 0.5, 0.1831], ["N", 0.6667, 0.8333, 0.1831], ["N", 0.5, 0.0, 0.1831], ["N", 0.6667, 0.3333, 0.1831], ["N", 0.8333, 0.6667, 0.1831], ["N", 0.8333, 0.1667, 0.1831], ["Ga", 0.0, 0.5, 0.2256], ["Ga", 0.1667, 0.8333, 0.2256], ["Ga", 0.0, 0.0, 0.2256], ["Ga", 0.1667, 0.3333, 0.2256], ["Ga", 0.3333, 0.6667, 0.2256], ["Ga", 0.3333, 0.1667, 0.2256], ["Ga", 0.5, 0.5, 0.2256], ["Ga", 0.6667, 0.8333, 0.2256], ["Ga", 0.5, 0.0, 0.2256], ["Ga", 0.6667, 0.3333, 0.2256], ["Ga", 0.8333, 0.6667, 0.2256], ["Ga", 0.8333, 0.1667, 0.2256], ["N", 0.1667, 0.6667, 0.2395], ["N", 0.3333, 1.0, 0.2395], ["N", 0.1667, 0.1667, 0.2395], ["N", 0.3333, 0.5, 0.2395], ["N", 0.5, 0.8333, 0.2395], ["N", 0.5, 0.3333, 0.2395], ["N", 0.6667, 0.6667, 0.2395], ["N", 0.8333, 1.0, 0.2395], ["N", 0.6667, 0.1667, 0.2395], ["N", 0.8333, 0.5, 0.2395], ["N", 0.0, 0.8333, 0.2395], ["N", 1.0, 0.3333, 0.2395], ["H", 0.3333, 1.0, 0.2616], ["H", 0.1667, 0.1667, 0.2616], ["H", 0.3333, 0.5, 0.2616], ["H", 0.5, 0.8333, 0.2616], ["H", 0.6667, 0.6667, 0.2616], ["H", 0.6667, 0.1667, 0.2616], ["H", 0.8333, 0.5, 0.2616], ["H", 0.0, 0.8333, 0.2616], ["H", 1.0, 0.3333, 0.2616], ["O", 0.6703, 0.8318, 0.6538], ["Ta", 0.2266, 0.9775, 0.8408], ["O", 0.1365, 0.8104, 0.6468], ["O", 0.2158, 0.3156, 0.6489], ["O", 0.333, 0.6905, 0.9599], ["O", 0.5843, 0.1688, 0.7601], ["O", 0.6583, 0.6674, 0.6925], ["Ta", 0.2755, 0.3056, 0.8711], ["O", 0.0033, 0.4923, 0.6486], ["Ta", 0.8655, 0.3647, 0.6719], ["O", 0.4884, 0.6371, 0.8085], ["O", 0.5555, 0.7181, 0.9129], ["Ta", 0.8324, 0.1433, 0.9224], ["O", 0.3954, 0.8593, 0.7557], ["O", 0.1788, 0.5384, 0.9075], ["O", 0.7365, 0.4741, 0.7535], ["O", 0.0673, 0.8408, 0.8614], ["Ta", 0.5066, 0.8485, 0.9362], ["O", 0.0304, 0.0769, 0.7665], ["Ta", 0.6198, 0.821, 0.8266], ["O", 0.3653, 0.1762, 0.6466], ["O", 0.9473, 0.8208, 0.7018], ["O", 0.9977, 0.3591, 0.7001], ["Ga", 0.5065, 0.0303, 0.8306], ["O", 0.2403, 0.1253, 0.8621], ["Ta", 0.9542, 0.9219, 0.7933], ["O", 0.1462, 0.8058, 0.9611], ["O", 0.5024, 0.9735, 0.9619], ["O", 0.2741, 0.6684, 0.6851], ["O", 0.879, 0.7346, 0.8193], ["O", 0.3626, 0.4817, 0.6933], ["Ga", 0.8103, 0.1832, 0.8524], ["O", 0.1323, 0.9376, 0.8056], ["O", 0.4088, 0.6532, 0.6423], ["O", 0.1293, 0.2537, 0.8966], ["O", 0.9544, 0.5419, 0.7999], ["O", 0.7336, 0.9936, 0.8468], ["O", 0.1011, 0.6801, 0.7409], ["O", 0.7259, 0.0261, 0.7462], ["O", 0.3282, 0.1982, 0.9602], ["O", 0.8296, 0.5045, 0.6954], ["Ta", 0.2967, 0.731, 0.7267], ["Ga", 0.5683, 0.9956, 0.7643], ["O", 0.6326, 0.3263, 0.9571], ["O", 0.1091, 0.2525, 0.7272], ["O", 0.5489, 0.356, 0.6968], ["Ta", 0.614, 0.3094, 0.7342], ["O", 0.1594, 0.4614, 0.7952], ["Ga", 0.5556, 0.5529, 0.8755], ["O", 0.827, 0.547, 0.8653], ["O", 0.6523, 0.2001, 0.8439], ["O", 0.557, 0.9397, 0.804], ["O", 0.6684, 0.4555, 0.8097], ["O", 0.3528, 0.2939, 0.9125], ["Ta", 0.8245, 0.5839, 0.7891], ["Ta", 0.8737, 0.1722, 0.727], ["O", 0.4161, 0.1329, 0.8206], ["O", 0.1442, 0.9978, 0.9142], ["Ta", 0.0787, 0.8271, 0.7284], ["Ta", 0.2341, 0.1887, 0.743], ["O", 0.6376, 0.8092, 0.9613], ["Ta", 0.0214, 0.8403, 0.9343], ["O", 0.6853, 0.7104, 0.8556], ["O", 0.1699, 0.6058, 0.8499], ["O", 0.5189, 0.4735, 0.6496], ["O", 0.653, 0.9961, 0.9143], ["O", 0.0569, 0.9971, 0.9632], ["O", 0.496, 0.7953, 0.7094], ["Ga", 0.1849, 0.4285, 0.7093], ["O", 0.0486, 0.7018, 0.9145], ["Ta", 0.8702, 0.7204, 0.8635], ["O", 0.249, 0.306, 0.7794], ["O", 0.4857, 0.3783, 0.8583], ["O", 0.1439, 0.2914, 0.96], ["O", 0.7596, 0.8571, 0.7972], ["O", 0.2667, 0.1863, 0.7023], ["O", 0.1905, 1.0, 0.7471], ["O", 0.4538, 0.9416, 0.6501], ["O", 0.8648, 0.251, 0.8891], ["Ga", 0.5646, 0.3061, 0.8333], ["O", 0.9438, 0.0666, 0.9251], ["O", 0.5362, 0.5206, 0.9605], ["O", 0.7478, 0.2432, 0.7134], ["O", 0.9372, 0.2503, 0.7662], ["O", 0.3509, 0.7976, 0.9091], ["Ta", 0.3552, 0.3048, 0.67], ["O", 0.9938, 0.0784, 0.8191], ["Ta", 0.6724, 0.6728, 0.935], ["Ta", 0.4816, 0.677, 0.6793], ["O", 0.8153, 0.6792, 0.649], ["O", 0.2582, 0.5558, 0.739], ["O", 0.8395, 0.7192, 0.9607], ["O", 0.3452, 0.9066, 0.8504], ["O", 0.9285, 0.7703, 0.7641], ["Ta", 0.1567, 0.6417, 0.9368], ["O", 0.0304, 0.5094, 0.9613], ["O", 0.8226, 0.205, 0.6504], ["O", 0.4336, 0.2825, 0.7472], ["O", 0.372, 0.5214, 0.8766], ["O", 0.8285, 0.2016, 0.9599], ["Ta", 0.6982, 0.5274, 0.6744], ["O", 0.8643, 0.0292, 0.7], ["O", 0.4771, 0.7733, 0.8562], ["O", 0.9508, 0.2947, 0.8265], ["O", 0.848, 0.7708, 0.9071], ["O", 0.9656, 0.9757, 0.6486], ["O", 0.7097, 0.3801, 0.649], ["Ga", 0.0548, 0.4887, 0.8223], ["Ta", 0.0547, 0.243, 0.795], ["Ta", 0.3112, 0.6611, 0.8767], ["O", 0.6174, 0.5153, 0.9102], ["Ga", 0.4941, 0.3434, 0.9406], ["O", 0.2298, 0.3431, 0.8334], ["Ta", 0.8395, 0.8767, 0.6765], ["Ga", 0.2846, 0.8331, 0.6663], ["O", 0.2407, 0.8689, 0.7048], ["Ta", 0.1636, 0.173, 0.9337], ["Ga", 0.3307, 0.4762, 0.803]]}, "definitions": "The barrier for holes is the channel's valence edge less the insulator's, and that for electrons is the insulator's conduction edge less the channel's. By our own rule, the glass's valence edge passes over one filled level for every 20 anions, which in oxides usually puts it 0.2 to 0.7 eV under the highest, and with nitrogen can put it further. Its conduction edge passes over up to as many empty levels that are spread over fewer than ten atoms.", "run_times": ["r²SCAN and HSE06 on the channel's crystal (4 atoms): 11 s on 16 vCPUs (Intel Xeon).", "melt, quench and vibrations of the glass with PET-MAD, 6 runs (96 atoms): 1,334 to 1,470 s each on 4 vCPUs (AMD EPYC).", "r²SCAN relaxation of the glass in the DFT code, 6 runs (96 atoms): 262 to 1,346 s each on 16 vCPUs (Intel Xeon).", "levels of the glass in the DFT code, once with HSE06 and twice with dielectric-dependent PBE0, 6 runs (96 atoms): 199 to 404 s each on 16 vCPUs (AMD EPYC).", "melt and quench of the insulator on the channel with PET-MAD, 10 runs (286 atoms): 1,028 to 1,871 s each on 16 vCPUs (AMD EPYC, Intel Xeon).", "r²SCAN relaxation of the stack in the DFT code, 10 runs (376 atoms): 336 to 898 s each on 16 vCPUs (AMD EPYC, Intel Xeon)."]}